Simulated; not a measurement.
{"formula": "C5H5CoN7O2", "space_group": "P2_1/c", "property": "magnetic ground state among collinear orders", "method": {"name": "r²SCAN+rVV10", "program": "dft", "known_error": "On insulators without a U in our tests, it told rightly whether a magnet has a net moment or is an antiferromagnet in 124 of 135, missed measured ordered moments by 0.4 μB on average, and gave an order to 9 of 22 that really have none. Its competing phases and elements may have used any of our builds. Put on one zero, their energies agreed within 0.13 meV per atom in nine of ten, but about one magnetic run in fifty ended in another state."}, "notes": ["The moments are spins alone, and a site's is that within a sphere whose radius is about 0.4 of its atom's shortest bond.", "A label such as O1 counts that element's sites, in the structure's order.", "r²SCAN makes azides too stable beside N₂. So an azide can seem stable though the real one would release energy by giving off N₂.", "Without a U, the gap in r²SCAN+rVV10 of a compound with moments on an open d shell can be several times too narrow."], "caution": "Some of these results are doubtful; see the notes after them.", "structure": {"cell": {"a": 6.874, "b": 10.035, "c": 12.651, "beta": 112.61}, "sites": [["Co", "4e", 0.1892, 0.1115, 0.0409], ["C", "4e", 0.2071, 0.1061, 0.2937], ["C", "4e", 0.2064, 0.1995, 0.3752], ["C", "4e", 0.2264, 0.5272, 0.8277], ["C", "4e", 0.2279, 0.053, 0.5105], ["C", "4e", 0.2383, 0.5504, 0.9376], ["O", "4e", 0.1999, 0.0663, 0.8757], ["O", "4e", 0.4867, 0.6114, 0.3877], ["N", "4e", 0.1415, 0.5978, 0.5451], ["N", "4e", 0.1918, 0.195, 0.7195], ["N", "4e", 0.1946, 0.175, 0.1983], ["N", "4e", 0.1998, 0.1808, 0.8251], ["N", "4e", 0.2108, 0.1814, 0.4804], ["N", "4e", 0.243, 0.6841, 0.6063], ["N", "4e", 0.3378, 0.7307, 0.1652], ["H", "4e", 0.2343, 0.6086, 0.7739], ["H", "4e", 0.2339, 0.0315, 0.5955], ["H", "4e", 0.2553, 0.6514, 0.9692], ["H", "4e", 0.3867, 0.5385, 0.3843], ["H", "4e", 0.4305, 0.6559, 0.3136]], "relaxed_in": "r²SCAN+rVV10", "starting_structure": "a measured one from the Crystallography Open Database"}, "values": {"magnetic_order": "ferromagnetic", "kind_of_order_is_decided_in_this_method": false, "net_moment_μB_per_formula_unit": 3.0, "magnetisation_T": 0.17, "site_moments_μB": {"Co": 2.53, "O1": 0.03, "N3": 0.03, "N7": 0.04}, "list_of_orders": [{"order": "spins opposed in none of the Co–Co pairs at 3.28 Å, all at 5.27 Å and all at 6.91 Å", "energy_meV_per_magnetic_atom": -0.6}, {"order": "spins opposed in none of the Co–Co pairs at 3.28 Å, all at 5.27 Å and half at 6.91 Å", "energy_meV_per_magnetic_atom": -0.4}, {"order": "spins opposed in none of the Co–Co pairs at 3.28 Å, none at 5.27 Å and all at 6.91 Å", "energy_meV_per_magnetic_atom": -0.3}, {"order": "spins opposed in none of the Co–Co pairs at 3.28 Å, all at 5.27 Å and none at 6.91 Å", "energy_meV_per_magnetic_atom": -0.2}, {"order": "parallel spins", "energy_meV_per_magnetic_atom": 0}, {"order": "spins opposed in all of the Co–Co pairs at 3.28 Å, all at 5.27 Å and all at 6.91 Å", "energy_meV_per_magnetic_atom": 11.3}]}, "ground_state": {"method": "r²SCAN+rVV10", "program": "dft", "energy_above_hull_meV_per_atom": 370}, "notes_on_the_results": {"notes": ["By their coarse meshes of k-points, the list's energies can be several meV off.", "The magnetic order is undecided, since the lowest states are too close to rank with confidence. One of them has opposed spins and no net moment, and the values are for another.", "No state is clearly lower than this one, of those found from 16 collinear starts. The list's distances and energies, per Co, are from rougher runs with fewer k-points, on the structure relaxed from parallel spins. With the full k-points, and relaxed only where that promised a gain, the best other state lies 0.6 meV per Co lower. That is so slight that parallel spins are shown by convention. The gap depends on the order: in r²SCAN+rVV10 and on the same k-points, another state, with opposed spins and no net moment, has a gap that is 0.10 eV wider. The list leaves out further states, from −0.2 up."]}}